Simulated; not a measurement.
{"formula": "MnNiRhSn", "space_group": "F-43m", "property": "magnetocrystalline anisotropy and orbital moments", "method": {"name": "r²SCAN with spin–orbit coupling, by second variation with a local stand-in for r²SCAN's exchange–correlation kernel in the spins' response", "program": "dft", "known_error": "We haven't tested its orbital moments against measurements."}, "notes": ["Orbital moments are means over a site's atoms, within atomic spheres, in second variation, and positive where parallel to the atom's spin.", "The finest k-mesh has 729 points, with 45 empty bands and a smearing of 0.1 eV.", "The remaining notes are on the crystal's structure and ground state.", "r²SCAN can give a metal moments that are too large, or that the real one lacks, and can choose the wrong order."], "structure": {"cell": {"a": 6.165}, "sites": [["Mn", "4a", 0, 0, 0], ["Ni", "4c", 0.25, 0.25, 0.25], ["Rh", "4d", 0.75, 0.75, 0.75], ["Sn", "4b", 0.5, 0.5, 0.5]], "relaxed_in": "r²SCAN", "starting_structure": "a calculated one from the Materials Project"}, "values": {"anisotropy_constant_MJ_per_m3": null, "spin_magnetisation_T": 0.99, "orbital_moments_μB": {"spins along a": {"Mn": 0.014, "Ni": 0.037, "Rh": 0.02}}}, "measured": ["Measured on RhNiMnSn (L2_1 Heusler, Fm-3m): saturation moment per atom 1.01 μB."], "ground_state": {"method": "r²SCAN", "program": "dft", "energy_above_hull_meV_per_atom": 52, "magnetic_order": "ferromagnetic"}, "notes_on_the_results": {"notes": ["Spin–orbit coupling is added to the collinear state by second variation. In r²SCAN the spin moments within atomic spheres are Mn 3.96, Ni 0.58, Rh 0.43 μB.", "The crystal and its order are cubic, so to second order in the coupling no direction is favoured. The fourth-order constant that is left isn't calculated. In a metal it is usually some hundredths of a MJ/m³, but can be much more where an atom has a large orbital moment."]}, "run_times": {"this_property": ["r²SCAN single point with force-theorem magnetic anisotropy (4 atoms, 9×9×9 k-mesh, spin-polarised): 35 s on 4 vCPUs (AMD EPYC)."]}}